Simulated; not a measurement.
{"formula": "AlTaO4", "space_group": "Pnc2", "property": "relaxed structure and formation energy", "method": {"name": "r²SCAN", "program": "dft", "known_error": "On oxides and halides in our tests, it missed measured formation enthalpies by 0.07 eV per atom and volumes by 1% on average. Its competing phases and elements may have used any of our builds. Put on one zero, their energies agreed within 0.13 meV per atom in nine of ten, but about one magnetic run in fifty ended in another state."}, "notes": ["A learned potential took the relaxation's first steps, and DFT finished it. No distortion of lower symmetry was looked for, except any that an order of spins or orbitals brings, so the crystal may be unstable against one.", "The values with spin–orbit coupling rest on a further run, with no atom moved. All the others leave it out.", "The hull is built from a list of measured and predicted phases of these elements, in the same method. Most of those were relaxed by a learned potential and then loosely by DFT, which in a few left the potential's cell as it was.", "In our tests the cohesive energies of 22 transition metals missed by 0.4 eV per atom on average, and a compound carries its elements' errors in proportion.", "A label such as O1 counts that element's sites, in the structure's order.", "The formation energy is relative to fcc Al, bcc Ta and O₂ molecules.", "In a wide-gap oxide of Ti, V, Nb, Ta, Mo or W, the gap in r²SCAN is typically 0 to 15% below the measured edge of absorption, by our tests."], "values": {"formation_energy_eV_per_atom": -3.169, "energy_above_hull_meV_per_atom": 40, "cohesive_energy_eV_per_atom": 6.99, "band_gap_eV": 4.15, "gap_is_direct": false, "least_direct_gap_eV": 4.37, "density_g_per_cm3": 7.45, "volume_Å3_per_atom": 10.1, "magnetic_order": "none", "formation_energy_with_spin_orbit_eV_per_atom": -3.167, "band_gap_with_spin_orbit_eV": 4.05, "least_direct_gap_with_spin_orbit_eV": 4.26, "dimensions_of_bonding": 3, "is_polar": true, "nearest_neighbours_Å": {"Al–O": 1.86, "Ta–O": 1.9}, "neighbours": {"Al": "6 O (2 at 1.86, 2 at 1.93 and 2 at 2.01 Å) [AlO₆ octahedron, angles 81 to 99°]", "Ta": "6 O (2 at 1.90, 2 at 1.96 and 2 at 2.12 Å) [TaO₆ octahedron, uneven bonds, angles 76 to 111°]", "O1": "2 Al at 1.93 and 2.01 Å and 1 Ta at 1.96 Å", "O2": "1 Al at 1.86 Å and 2 Ta at 1.90 and 2.12 Å"}, "shortest_distances_of_other_pairs_Å": {"Al–Ta": 3.08, "Al–Al": 3.57, "Ta–Ta": 3.57}, "lowest_mixture_of_other_formulas": [{"formula": "Ta2O5", "space_group": "C2/c", "share_of_atoms": 0.583, "formation_energy_eV_per_atom": -3.09, "structure_is_by_analogy": true}, {"formula": "Al2O3", "space_group": "R-3c", "share_of_atoms": 0.417, "formation_energy_eV_per_atom": -3.308, "structure_is_from": "the Materials Project"}], "energy_above_that_mixture_meV_per_atom": 13}, "measured": ["Measured on AlTaO4 (alumotantite, Pbcn): density 7.47 g/cm³.", "Measured on TaAlO4 (C2/m): volume 11.73 Å³/atom (diffraction)."], "structure": {"cell": {"a": 4.836, "b": 4.583, "c": 5.467}, "sites": [["Al", "2a", 0, 0, 0], ["Ta", "2b", 0.5, 0, 0.3481], ["O", "4c", 0.1715, 0.2343, 0.271], ["O", "4c", 0.3202, 0.7166, 0.5442]], "relaxed_in": "r²SCAN", "before_relaxation": {"source": "a calculated one from the Alexandria database", "space_group": "Pnc2", "cell": {"a": 4.886, "b": 4.623, "c": 5.525}, "sites": [["Al", "2a", 0, 0, 0], ["Ta", "2b", 0.5, 0, 0.3462], ["O", "4c", 0.171, 0.2333, 0.2716], ["O", "4c", 0.3205, 0.7165, 0.5431]]}}, "notes_on_the_results": {"notes": ["Through its 6 O, Al shares edges with 2 Ta, and corners with 4 Al (Al–O–Al 130°) and 4 Ta. Through its 6 O, Ta shares edges with 2 Al, and corners with 4 Al and 4 Ta (Ta–O–Ta 125°).", "The crystal lies 40 meV per atom above another structure of this formula, a measured one (COD 9004254) in space group Pbcn. That structure has a formation energy of −3.209 eV per atom and 10.0 Å³ per atom, and is listed with 24 atoms in its primitive cell. On its own mesh of k-points, that structure's gap is 3.9 eV in r²SCAN.", "No moments survive from a start with parallel spins.", "The band gap is indirect, from Γ to a point near k = (0.5, 0.21, 0). The least direct gap lies at a point near k = (0, 0.26, 0). Here k is in the reciprocal axes of the conventional cell."]}, "run_times": {"relaxation_and_ground_state": ["The learned potential PET-MAD, first guess at the structure, which DFT may not use (12 atoms): 14 s on 4 vCPUs (Intel Xeon).", "r²SCAN single point, 3 runs (12 atoms): from 5 s (48 k-points) to 10 s (300 k-points) on 4 vCPUs (AMD EPYC), summing to 25 s.", "r²SCAN relaxation (12 atoms, 96 k-points, 6 steps): 10 s on 4 vCPUs (AMD EPYC).", "r²SCAN single point with band energies, 3 runs (12 atoms, 96 k-points): from 7 s (bands at 32 k-points) to 17 s (bands at 115 k-points) on 4 vCPUs (AMD EPYC), summing to 33 s.", "r²SCAN+SOC single point with band energies (12 atoms, 48 k-points, bands at 15 k-points): 9 s on 16 vCPUs (AMD EPYC).", "Together these used 7.9 vCPU-minutes."]}}